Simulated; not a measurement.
{"formula": "Mg2Ge", "space_group": "Fm-3m", "property": "barrier to an atom's migration", "of": {"atom": "Ge", "mechanism": "interstitial", "path": "the easiest"}, "method": {"name": "r²SCAN in a supercell, on paths from nudged elastic bands in the learned potential PET-MAD", "program": "The DFT code, with UPET 0.3.1 and ASE 3.30 for the paths", "known_error": "For insulators' own interstitials we have compared only four barriers with measurements, and plain r²SCAN was 0.2 to 0.4 eV too low for F in three fluorites, and 0.06 for Ag in AgBr; the highest of those barriers is about 1.0 eV."}, "notes": ["The barrier is the least energy, above the lowest form of one isolated interstitial, at which the hops that were found join into an endless path. The energy to make the interstitial, its binding to other defects, and zero-point motion are left out.", "The supercell has 48 atoms and repeats every 11.0 Å, with the crystal's lattice held. The supercell is neutral, but its interstitial may pass charge to the crystal's bands, and a real one may be charged.", "The potential's own values, the hops' lengths and the size corrections come from structures that the learned potential PET-MAD relaxed and DFT didn't. The potential was trained on r²SCAN.", "Each energy has its own size correction, for the strain between the defect and its periodic copies, which the potential finds in a cell of 192 atoms.", "The atoms may move in turn, so at the saddle the one that moves farthest needn't be in the bottleneck.", "For such a defect a potential can be much farther from DFT than for a simple ion in a salt.", "The search follows a limited number of forms and hops, and can miss a lower path.", "Fixed settings of the search for hops, unless a run says otherwise: BFGS relaxes the defect's forms to 0.015 eV/Å or for 150 steps, whichever comes first. A band starts with 5 to 9 images between its ends, and has springs of 1 eV/Å² and the improved tangent. FIRE moves it to 0.3 eV/Å or for 25 steps, and then, with its top image climbing and looser limits for the others, to 0.04 eV/Å or for 80 steps. A band that passes a resting place is split there. A top image that hasn't settled is then moved on its own, by BFGS. A hop is given up if its ends relax to other places, if over 0.12 eV/Å is left on its top image, or if an atom jumps over 2.2 Å between images. In a larger cell BFGS relaxes each form and saddle to 0.01 eV/Å or for 110 steps, with a saddle kept from moving along its band. Any band still running 120 minutes into the search is stopped, and so is any relaxation at 180 minutes.", "Fixed settings of DFT's correction of a hop: it takes up to 10 quasi-Newton steps, which start from the potential's force constants and move no atom over 0.2 Å. They end once the next is predicted to change the energy by under 0.02 eV, or 0.06 after the last that is allowed, and that change is added. A saddle whose first forces reach 0.15 eV/Å (rms) is also tested by a step off it, if any step is left."], "caution": "Some of these results are doubtful; see the notes after them.", "values": {"barrier_eV": 1.31, "path_crosses_the_crystal": "in all three directions", "hops_calculated_in_DFT": [{"between": "two like interstitial sites", "atoms_move_by_Å": [3.39, 2.99], "saddle_above_the_lowest_form_eV": 1.31}, {"between": "two like interstitial sites", "atoms_move_by_Å": [3.14, 2.99], "saddle_above_the_lowest_form_eV": 1.31}, {"between": "two like interstitial sites", "length_Å": 4.5, "direction": "along ⟨110⟩", "saddle_above_the_lowest_form_eV": 1.31}], "neighbours_of_the_atom_that_moves_farthest": {"at_the_limiting_saddle": "1 Ge at 2.32 Å and 4 Mg at 2.51 to 2.69 Å", "nearest_other_atom_there": "Ge at 3.30 Å", "nearest_Ge_when_it_is_on_its_lattice_site": "12 at 4.50 Å"}, "size_correction_in_the_barrier_eV": 0.11, "by_the_learned_potential_alone": {"barrier_eV": 1.35, "energies_along_the_limiting_hop_without_size_correction_eV": [0.0, 0.23, 0.97, 1.24, 1.12, 1.24, 0.79, 0.06, 0.0], "limiting_hop_bows_by_Å": 0.8}}, "structure": {"cell": {"a": 6.367}, "sites": [["Mg", "8c", 0.25, 0.25, 0.25], ["Ge", "4a", 0, 0, 0]], "relaxed_in": "r²SCAN", "starting_structure": "a measured one from the Crystallography Open Database"}, "ground_state": {"method": "r²SCAN", "program": "dft", "energy_above_hull_meV_per_atom": 0, "magnetic_order": "none"}, "notes_on_the_results": {"notes": ["As the potential relaxes it, without DFT, the interstitial is at (0.00, 0.01, 0.48), with 8 Mg at 2.73 to 2.99 Å and 5 Ge at 2.92 to 3.38 Å.", "As the potential relaxes it, the interstitial has equivalent places 0.5 Å apart, which the search counts as one. No saddle was sought for the step between them, so if the path needs that step, the barrier may be higher.", "In the potential, and before any correction for the cell's size, the limiting hop has a resting place on the way, 0.13 eV below the saddle.", "With the interstitial at rest the supercell has a filled level that is no lower than the bottom of the crystal's conduction band, so the interstitial itself is probably charged.", "The interstitial and the saddle were both started with a spin, and ended with none.", "On the potential's interstitial and saddle, r²SCAN found forces of 0.08 eV/Å (rms). Relaxing them in r²SCAN moved atoms by up to 0.20 Å. That took 1 step for the interstitial and 1 step for the saddle.", "In the supercell the potential has 1.23 eV for the saddle that limits its own easiest path, and on the same structures, with no atom moved, a second potential, PET-OMat, has 1.44 eV.", "The remaining notes are on the crystal's structure and ground state.", "In r²SCAN, a gap as narrow as this crystal's is often half the real one, or less."]}, "run_times": {"this_property": ["The learned potential PET-MAD, relaxations and nudged elastic bands for an interstitial's hops (49 atoms, at least 3 paths, minima and saddles relaxed again with 193 atoms): 80 s on 16 vCPUs (Intel Xeon).", "The learned potential PET-MAD, finite-difference Hessian to precondition DFT's steps, 4 runs (49 atoms): 21 to 37 s each on 4 vCPUs, summing to 1.8 min.", "r²SCAN single point, 8 runs (49 atoms, 2×2×2 k-mesh, spin-polarised): 28 s to 2.0 min each on 16 vCPUs (AMD EPYC), summing to 7.0 min.", "Together these used 2.3 vCPU-hours."]}}